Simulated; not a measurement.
{"formula": "K4CeY3Te8", "space_group": "R-3m", "property": "effective masses", "method": {"name": "r²SCAN+rVV10 without spin–orbit coupling or phonons, as the bare bands' conductivity masses, averaged over each edge's carriers at 300 K", "program": "The DFT code and BoltzTraP2 26.3.1"}, "notes": ["A carrier's mass is the harmonic mean over directions.", "The distance to the next band is the least at one k-point, among the states within 0.1 eV of the edge.", "A density-of-states mass is that of one band with both spins which would hold as many carriers.", "Spin–orbit coupling on its heavy atoms can change the masses markedly.", "The moments are held in their order, which a real crystal may have lost at 300 K. Another order, even of nearly the same energy, can halve or double a heavy mass.", "Values are capped at 50 mₑ. A heavier mass is only rough, and the interpolation's noise can make it far too light.", "The calculated cell is nearly 4 copies of a smaller one. That folds the bands, so the next band can be the same one, brought from another wavevector.", "The remaining notes are on the crystal's structure and ground state.", "r²SCAN leaves the 4f electron of trivalent Ce at the Fermi level, which can make an insulator a metal. A partly filled 4f shell has several states in r²SCAN, and a calculation can end in one that is up to 0.1 eV per atom above the lowest.", "The ground state leaves out spin–orbit coupling, which may narrow its gap.", "r²SCAN+rVV10 can choose the wrong magnetic order, or give one to a crystal that really has none."], "caution": "Some of these results are doubtful; see the notes after them.", "structure": {"cell": {"a": 9.019, "c": 24.293}, "sites": [["K", "3a", 0, 0, 0], ["K", "9e", 0.5, 0, 0], ["Ce", "3b", 0, 0, 0.5], ["Y", "9d", 0.5, 0, 0.5], ["Te", "6c", 0, 0, 0.237], ["Te", "18h", 0.1627, 0.8373, 0.0952]], "relaxed_in": "r²SCAN+rVV10", "starting_structure": "a calculated one from the Alexandria database"}, "values": {"electron_mass_mₑ": 2.2, "electron_masses_by_direction_mₑ": {"in the ab plane": 1.9, "along c": 2.9}, "electron_density_of_states_mass_mₑ": 2.0, "effective_density_of_conduction_states_at_300_K_per_cm3": 7.3e+19, "distance_to_the_next_conduction_band_of_its_spin_eV": 0.0, "distance_to_the_conduction_bottom_of_the_other_spin_eV": 0.04, "hole_mass_mₑ": "over 50", "hole_masses_by_direction_mₑ": {"in the ab plane": "over 50", "along c": "over 50"}, "hole_density_of_states_mass_mₑ": 16, "effective_density_of_valence_states_at_300_K_per_cm3": 1.6e+21, "distance_to_the_next_valence_band_of_its_spin_eV": 0.74, "distance_to_the_valence_top_of_the_other_spin_eV": 0.71}, "ground_state": {"method": "r²SCAN+rVV10", "program": "dft", "energy_above_hull_meV_per_atom": 3, "magnetic_order": "ferromagnetic", "kind_of_order_is_decided_in_this_method": false}, "notes_on_the_results": {"notes": ["Two bands of one spin meet at the conduction bottom, to within 5 meV.", "Holes: 2800 mₑ in the ab plane and 32000 along c, with a harmonic mean of 4000. Their density-of-states mass, that of one band with both spins which would hold as many carriers as all their valleys do, is 16.1 mₑ. At the edge's own wavevector, the next band of its spin lies 0.74 eV lower. Among the states within 0.1 eV of the edge, that vertical distance is no smaller. The other spin's edge lies about 0.71 eV lower.", "The gap of these bands, 0.95 eV, is well under HSE06's, 2.00, so their edges may be other states than the real ones, or have other shapes.", "The conduction band may be cerium's 4f, which r²SCAN misplaces.", "The remaining notes are on the crystal's structure and ground state.", "The magnetic order is undecided, since the lowest states are too close to rank with confidence. The spins lie 9.0 Å or more apart and hardly couple, so they would be paramagnetic at all but the lowest temperatures.", "Beside the open 4f shell of trivalent Ce, the gap in r²SCAN+rVV10 usually opens at the 4f levels, and one of this size was typically a third of HSE06's in our tests."], "on_the_method": {"known_error": "We have no test on magnets or on bands as narrow as its holes', whose masses depend strongly on the functional, and whose real carriers often hop as small polarons."}}, "run_times": {"this_property": ["r²SCAN+rVV10 single point with band energies, 7 runs (16 atoms, 4×4×4 k-mesh, spin-polarised): from 26 s (bands at 1 k-point) to 8.8 min (bands at 320 k-points) on 16 vCPUs, summing to 20 min.", "BoltzTraP2, band interpolation and Boltzmann transport (16 atoms, 10 bands, 380 irreducible k-points): 8 s on 4 vCPUs (AMD EPYC).", "Together these used 5.3 vCPU-hours."]}}